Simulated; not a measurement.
{"formula": "Tb3Tl5", "space_group": "Cmcm", "property": "surface energy and work function", "of": {"face": "(1 1 1)", "termination": "Tl, with Tl at 0.11 Å and Tb at 0.26 Å beneath it as cut"}, "method": {"name": "r²SCAN on a slab", "program": "our DFT code", "known_error": "In our r²SCAN tests, work functions were 0.2 eV too low on average and up to 0.7 (37 faces of 16 crystals), and five elements' mean surface energies within 21% of measurement; compounds' are untested."}, "notes": ["The surface stress is rough: in our test on one face of a metal, it went from 0.8 to 1.9 N/m with the mesh and the thickness.", "The cut breaks 17.8 Tb–Tl (3.20 to 3.54 Å) and 11.4 Tl–Tl (3.12 to 3.29 Å) bonds per nm², for the two new faces together.", "The slab is bare and stoichiometric. A learned potential (PET-OMat) chose its cut and starting positions, from which r²SCAN relaxed it. A reconstruction may have been missed, and no other thickness was tried.", "The values leave out spin–orbit coupling.", "The remaining notes are on the crystal's structure and ground state.", "Tb is calculated as trivalent, with its 4f electrons held in the core, so their moment and levels are left out. Its PAW file is pslibrary's, regenerated with an added f projector that was set by agreement with VASP.", "The ground state's values with spin–orbit coupling are our DFT code's without it, plus the changes that VASP finds in r²SCAN, since our DFT code can't add it with our PAW files that hold 4f electrons in the core."], "structure": {"cell": {"a": 10.028, "b": 8.118, "c": 10.469}, "sites": [["Tb", "4c", 0, 0.1184, 0.25], ["Tb", "8e", 0.2954, 0, 0], ["Tl", "4c", 0, 0.505, 0.25], ["Tl", "8f", 0, 0.1956, 0.5389], ["Tl", "8g", 0.22, 0.7928, 0.25]], "relaxed_in": "r²SCAN", "starting_structure": "a calculated one from the Materials Project", "slab": {"atoms": 32, "thickness_A": 10.8, "surface_cell": {"a": 6.45, "b": 12.3, "gamma": 83.7}}}, "values": {"surface_energy_J_per_m2": 0.78, "work_function_eV": 3.92, "tensile_surface_stress_averaged_over_directions_N_per_m": 1.3, "outer_atoms_move_out_from_slab_middle_A": {"Tl": -0.11}}, "ground_state": {"method": "r²SCAN", "program": "our DFT code", "energy_above_hull_meV_per_atom": 0, "magnetic_order_without_4f_moments": "none"}, "notes_on_the_results": {"notes": ["Another cut of this face gives 0.8 J/m²."]}, "run_times": {"this_property": ["The learned potential PET-OMat, first guess at the structure, which DFT may not use (16 atoms): 7 s on 4 vCPUs (AMD EPYC).", "The learned potential PET-OMat, screening and relaxations of candidate slabs, 3 runs (at most 112 atoms): from 32 s (1 face) to 4.1 min (12 faces) on 16 vCPUs, summing to 6.0 min.", "Our DFT code, r²SCAN relaxation in a fixed cell, 5 runs (cell with vacuum, 6 steps): from 30 s (16 atoms, 36 k-points) to 2.2 min (32 atoms, 18 k-points) on 16 vCPUs (Intel Xeon), summing to 7.7 min.", "Our DFT code, r²SCAN single point, 8 runs: from 27 s (16 atoms, 567 k-points) to 2.2 min (32 atoms, 45 k-points, cell with vacuum) on 16 vCPUs, summing to 11 min.", "Together these used 6.6 vCPU-hours.", "These runs were for 5 cuts of its faces together."]}}